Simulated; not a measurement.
{"series": "added O, on Si₀.₅Ge₀.₅(100)-(2×1), with one H on each dimer atom", "what_changes": "the coverage", "about": "These values are gathered from the members' own records, and the series may have further members that aren't given here. A pair of members is compared in the methods that have both. The methods disagree on it if two put it in opposite orders, each by more than any stated margin, and it's otherwise too close to tell if one is within that margin. Signs are counted likewise. A percentage is null where the mean size is within the margin. Agreement between methods doesn't show that they're right.", "quantities": [{"quantity": "the mean energy of 1/2 O₂(g) → O(surface), in eV", "methods_and_checks": ["r²SCAN+rVV10, on the lowest structures that a search on learned potentials and DFT's relaxations found. A mean or a change counts from the starting surface. RPBE, rev-vdW-DF2 and HSE06 are single points on the r²SCAN+rVV10 structures and lattice, and of those only rev-vdW-DF2 has dispersion. The cell keeps the untreated lattice, so a modified layer can be strained. Energies have no zero-point, thermal or spin–orbit terms, and none is a barrier. Against measurements, r²SCAN+rVV10 overbound atoms on metals by a mean 12% of their bonds (28% for halogens), where RPBE erred by 5%, and its shifts of levels were off by 38%. Both missed our marks. No binding energy was checked on a semiconductor."], "members": [{"member": "0.8 per nm², or 1/8 for each (1×1) cell of the unreconstructed face", "note": "Back bonds broken in the cell: 1. Added atoms that lie beneath a neighbour: 0.", "r²SCAN+rVV10": -3.62, "RPBE": -2.97, "rev-vdW-DF2": -3.45, "HSE06": -3.41}, {"member": "1.6 per nm², or 1/4 for each (1×1) cell of the unreconstructed face", "note": "Back bonds broken in the cell: 2. Added atoms that lie beneath a neighbour: 0.", "r²SCAN+rVV10": -3.68, "RPBE": -3.03, "rev-vdW-DF2": -3.5, "HSE06": -3.49}, {"member": "3.3 per nm², or 1/2 for each (1×1) cell of the unreconstructed face", "note": "Back bonds broken in the cell: 4. Added atoms that lie beneath a neighbour: 2.", "r²SCAN+rVV10": -3.86, "RPBE": -3.17, "rev-vdW-DF2": -3.66, "HSE06": -3.64}, {"member": "6.5 per nm², or 1 for each (1×1) cell of the unreconstructed face", "note": "Back bonds broken in the cell: 13. Added atoms that lie beneath a neighbour: 4. Atoms other than H, N, O, S and halogens that lie over 1.2 Å from the starting places that they best match: 2 Ge (up to 4.1 Å) and 2 Si (up to 2.9 Å; 2 lifted by over 1.5 Å, and at most 2.4). New bonds among the surface's own atoms: 3 Ge–Si and 2 Ge–Ge.", "r²SCAN+rVV10": -3.95, "RPBE": -3.37, "rev-vdW-DF2": -3.79, "HSE06": -3.76}, {"member": "13.1 per nm², or 2 for each (1×1) cell of the unreconstructed face", "note": "Back bonds broken in the cell: 19. Added atoms that lie beneath a neighbour: 8. Atoms other than H, N, O, S and halogens that lie over 1.2 Å from the starting places that they best match: 2 Ge (up to 3.5 Å) and 4 Si (up to 3.3 Å; 3 lifted by over 1.5 Å, and at most 2.8). New bonds among the surface's own atoms: 2 Ge–Si and 2 Ge–Ge.", "r²SCAN+rVV10": -3.97, "RPBE": -3.37, "rev-vdW-DF2": -3.79, "HSE06": -3.78}, {"member": "19.6 per nm², or 3 for each (1×1) cell of the unreconstructed face", "note": "Back bonds broken in the cell: 25. Added atoms that lie beneath a neighbour: 10. Atoms other than H, N, O, S and halogens that lie over 1.2 Å from the starting places that they best match: 5 Ge (up to 3.6 Å; 1 lifted by over 1.5 Å, and at most 1.6) and 6 Si (up to 3.7 Å; 4 lifted by over 1.5 Å, and at most 2.4). With so many moved, another matching of the atoms could give far fewer broken and new bonds. New bonds among the surface's own atoms: 2 Ge–Si and 2 Ge–Ge.", "r²SCAN+rVV10": -3.87, "RPBE": -3.3, "rev-vdW-DF2": -3.72, "HSE06": -3.69}], "agreement": {"margin": 0.03, "all methods": {"on_each_member's_sign": {"agree": 6, "disagree": 0}, "on_each_pair's_order": {"agree": 13, "disagree": 0, "too_close_to_tell": 2}}, "RPBE against r²SCAN+rVV10": {"on_each_member's_sign": {"agree": 6, "disagree": 0}, "on_each_pair's_order": {"agree": 13, "disagree": 0, "too_close_to_tell": 2}, "mean_difference": 0.623, "mean_absolute_difference_as_percent_of_the_mean_size": 16.3, "mean_absolute_difference_in_changes_between_members_as_percent_of_their_mean_size": 33.5}, "rev-vdW-DF2 against r²SCAN+rVV10": {"on_each_member's_sign": {"agree": 6, "disagree": 0}, "on_each_pair's_order": {"agree": 13, "disagree": 0, "too_close_to_tell": 2}, "mean_difference": 0.173, "mean_absolute_difference_as_percent_of_the_mean_size": 4.5, "mean_absolute_difference_in_changes_between_members_as_percent_of_their_mean_size": 12.5}, "HSE06 against r²SCAN+rVV10": {"on_each_member's_sign": {"agree": 6, "disagree": 0}, "on_each_pair's_order": {"agree": 13, "disagree": 0, "too_close_to_tell": 2}, "mean_difference": 0.197, "mean_absolute_difference_as_percent_of_the_mean_size": 5.1, "mean_absolute_difference_in_changes_between_members_as_percent_of_their_mean_size": 10.1}}}, {"quantity": "the rise of the vacuum level over the slab's inside, in eV", "methods_and_checks": ["r²SCAN+rVV10, on the lowest structures that a search on learned potentials and DFT's relaxations found. A mean or a change counts from the starting surface. RPBE, rev-vdW-DF2 and HSE06 are single points on the r²SCAN+rVV10 structures and lattice, and of those only rev-vdW-DF2 has dispersion. The cell keeps the untreated lattice, so a modified layer can be strained. Energies have no zero-point, thermal or spin–orbit terms, and none is a barrier. Against measurements, r²SCAN+rVV10 overbound atoms on metals by a mean 12% of their bonds (28% for halogens), where RPBE erred by 5%, and its shifts of levels were off by 38%. Both missed our marks. No binding energy was checked on a semiconductor. A rebuilt layer's shift of levels depends on the structure that its search ended in, which all the methods share. In 76 such layers a second search moved it by a mean 22% (0.24 eV) in r²SCAN+rVV10, and by up to 2 eV, with a change of sign. It moved 78 plain overlayers' shifts by a mean 4%, and seven of those by 0.05 to 0.5 eV."], "members": [{"member": "0.8 per nm², or 1/8 for each (1×1) cell of the unreconstructed face", "r²SCAN+rVV10": 0.04, "RPBE": 0.04, "rev-vdW-DF2": 0.04, "HSE06": 0.05}, {"member": "1.6 per nm², or 1/4 for each (1×1) cell of the unreconstructed face", "r²SCAN+rVV10": 0.05, "RPBE": 0.05, "rev-vdW-DF2": 0.05, "HSE06": 0.07}, {"member": "3.3 per nm², or 1/2 for each (1×1) cell of the unreconstructed face", "r²SCAN+rVV10": 0.06, "RPBE": 0.05, "rev-vdW-DF2": 0.06, "HSE06": 0.08}, {"member": "6.5 per nm², or 1 for each (1×1) cell of the unreconstructed face", "r²SCAN+rVV10": 0.15, "RPBE": 0.13, "rev-vdW-DF2": 0.14, "HSE06": 0.19}, {"member": "13.1 per nm², or 2 for each (1×1) cell of the unreconstructed face", "r²SCAN+rVV10": 0.42, "RPBE": 0.37, "rev-vdW-DF2": 0.4, "HSE06": 0.48}, {"member": "19.6 per nm², or 3 for each (1×1) cell of the unreconstructed face", "r²SCAN+rVV10": 0.42, "RPBE": 0.31, "rev-vdW-DF2": 0.35, "HSE06": 0.48}], "agreement": {"margin": 0.03, "all methods": {"on_each_member's_sign": {"agree": 6, "disagree": 0}, "on_each_pair's_order": {"agree": 11, "disagree": 0, "too_close_to_tell": 4}}, "RPBE against r²SCAN+rVV10": {"on_each_member's_sign": {"agree": 6, "disagree": 0}, "on_each_pair's_order": {"agree": 11, "disagree": 0, "too_close_to_tell": 4}, "mean_difference": -0.0317, "mean_absolute_difference_as_percent_of_the_mean_size": 16.7, "mean_absolute_difference_in_changes_between_members_as_percent_of_their_mean_size": 22.9}, "rev-vdW-DF2 against r²SCAN+rVV10": {"on_each_member's_sign": {"agree": 6, "disagree": 0}, "on_each_pair's_order": {"agree": 11, "disagree": 0, "too_close_to_tell": 4}, "mean_difference": -0.0167, "mean_absolute_difference_as_percent_of_the_mean_size": 8.8, "mean_absolute_difference_in_changes_between_members_as_percent_of_their_mean_size": 13.5}, "HSE06 against r²SCAN+rVV10": {"on_each_member's_sign": {"agree": 6, "disagree": 0}, "on_each_pair's_order": {"agree": 11, "disagree": 0, "too_close_to_tell": 4}, "mean_difference": 0.035, "mean_absolute_difference_as_percent_of_the_mean_size": 18.4, "mean_absolute_difference_in_changes_between_members_as_percent_of_their_mean_size": 12.6}}}, {"quantity": "the energy to take off SiH(g), in eV", "methods_and_checks": ["r²SCAN+rVV10. Each value is one local removal from the lowest structure that a search found, with ligands from within 5 Å. What stays behind was only relaxed, so a value is an upper bound, and can jump by several eV between members with the atom that was within reach and how well its hole heals. All the methods share those structures, so their agreement doesn't make such a jump a trend in etching. None has been checked against a measurement. RPBE, rev-vdW-DF2 and HSE06 are single points on the r²SCAN+rVV10 structures and lattice, and of those only rev-vdW-DF2 has dispersion. The cell keeps the untreated lattice, so a modified layer can be strained. Energies have no zero-point, thermal or spin–orbit terms, and none is a barrier."], "members": [{"member": "0.8 per nm², or 1/8 for each (1×1) cell of the unreconstructed face", "note": "Bonds cut: 1 Si–Si, 1 Ge–Si and 1 Si–O. It had 1 of its 1 ligand already.", "r²SCAN+rVV10": 5.65, "RPBE": 4.66, "rev-vdW-DF2": 5.18, "HSE06": 5.45}, {"member": "1.6 per nm², or 1/4 for each (1×1) cell of the unreconstructed face", "note": "Bonds cut: 2 Ge–Si and 1 Si–O. It had 1 of its 1 ligand already.", "r²SCAN+rVV10": 5.65, "RPBE": 4.71, "rev-vdW-DF2": 5.23, "HSE06": 5.43}, {"member": "3.3 per nm², or 1/2 for each (1×1) cell of the unreconstructed face", "note": "Bonds cut: 1 Ge–Si and 2 Si–O. It had 1 of its 1 ligand already.", "r²SCAN+rVV10": 5.5, "RPBE": 4.49, "rev-vdW-DF2": 5.07, "HSE06": 5.27}, {"member": "13.1 per nm², or 2 for each (1×1) cell of the unreconstructed face", "note": "Bonds cut: 2 Ge–Si and 1 Si–O. It had 1 of its 1 ligand already.", "r²SCAN+rVV10": 6.13, "RPBE": 5.05, "rev-vdW-DF2": 5.72, "HSE06": 5.78}], "agreement": {"margin": 0.03, "all methods": {"on_each_member's_sign": {"agree": 4, "disagree": 0}, "on_each_pair's_order": {"agree": 5, "disagree": 0, "too_close_to_tell": 1}}, "RPBE against r²SCAN+rVV10": {"on_each_member's_sign": {"agree": 4, "disagree": 0}, "on_each_pair's_order": {"agree": 5, "disagree": 0, "too_close_to_tell": 1}, "mean_difference": -1.01, "mean_absolute_difference_as_percent_of_the_mean_size": 17.5, "mean_absolute_difference_in_changes_between_members_as_percent_of_their_mean_size": 23.3}, "rev-vdW-DF2 against r²SCAN+rVV10": {"on_each_member's_sign": {"agree": 4, "disagree": 0}, "on_each_pair's_order": {"agree": 5, "disagree": 0, "too_close_to_tell": 1}, "mean_difference": -0.433, "mean_absolute_difference_as_percent_of_the_mean_size": 7.5, "mean_absolute_difference_in_changes_between_members_as_percent_of_their_mean_size": 10.1}, "HSE06 against r²SCAN+rVV10": {"on_each_member's_sign": {"agree": 4, "disagree": 0}, "on_each_pair's_order": {"agree": 5, "disagree": 0, "too_close_to_tell": 1}, "mean_difference": -0.25, "mean_absolute_difference_as_percent_of_the_mean_size": 4.4, "mean_absolute_difference_in_changes_between_members_as_percent_of_their_mean_size": 24.3}}}, {"quantity": "the energy to take off SiO(g), in eV", "methods_and_checks": ["r²SCAN+rVV10. Each value is one local removal from the lowest structure that a search found, with ligands from within 5 Å. What stays behind was only relaxed, so a value is an upper bound, and can jump by several eV between members with the atom that was within reach and how well its hole heals. All the methods share those structures, so their agreement doesn't make such a jump a trend in etching. None has been checked against a measurement. RPBE, rev-vdW-DF2 and HSE06 are single points on the r²SCAN+rVV10 structures and lattice, and of those only rev-vdW-DF2 has dispersion. The cell keeps the untreated lattice, so a modified layer can be strained. Energies have no zero-point, thermal or spin–orbit terms, and none is a barrier."], "members": [{"member": "0.8 per nm², or 1/8 for each (1×1) cell of the unreconstructed face", "note": "Bonds cut: 1 Si–Si, 1 Ge–Si, 1 Si–H and 1 Si–O. It had 1 of its 1 ligand already.", "r²SCAN+rVV10": 4.85, "RPBE": 3.46, "rev-vdW-DF2": 4.07, "HSE06": 4.65}, {"member": "1.6 per nm², or 1/4 for each (1×1) cell of the unreconstructed face", "note": "Bonds cut: 1 Si–Si, 2 Ge–Si, 1 Si–H and 2 Si–O. It had none of its 1 ligand, and took 1 from other atoms.", "r²SCAN+rVV10": 4.68, "RPBE": 3.2, "rev-vdW-DF2": 3.83, "HSE06": 4.45}, {"member": "3.3 per nm², or 1/2 for each (1×1) cell of the unreconstructed face", "note": "Bonds cut: 1 Ge–Si, 1 Si–H and 2 Si–O. It had 1 of its 1 ligand already.", "r²SCAN+rVV10": 4.31, "RPBE": 2.88, "rev-vdW-DF2": 3.51, "HSE06": 4.01}, {"member": "6.5 per nm², or 1 for each (1×1) cell of the unreconstructed face", "note": "Bonds cut: 1 Si–Si, 1 Ge–Si, 1 Si–H and 1 Si–O. It had 1 of its 1 ligand already. With the rest in its lowest known form it would be 5.04 eV in r²SCAN+rVV10.", "r²SCAN+rVV10": 5.34, "RPBE": 3.9, "rev-vdW-DF2": 4.49, "HSE06": 4.96}, {"member": "13.1 per nm², or 2 for each (1×1) cell of the unreconstructed face", "note": "Bonds cut: 2 Ge–Si, 1 Si–H and 1 Si–O. It had 1 of its 1 ligand already.", "r²SCAN+rVV10": 4.83, "RPBE": 3.29, "rev-vdW-DF2": 3.95, "HSE06": 4.5}, {"member": "19.6 per nm², or 3 for each (1×1) cell of the unreconstructed face", "note": "Bonds cut: 2 Ge–Si and 2 Si–O. It had 1 of its 1 ligand already.", "r²SCAN+rVV10": 5.91, "RPBE": 3.83, "rev-vdW-DF2": 4.86, "HSE06": 5.44}], "agreement": {"margin": 0.03, "all methods": {"on_each_member's_sign": {"agree": 6, "disagree": 0}, "on_each_pair's_order": {"agree": 13, "disagree": 1, "too_close_to_tell": 1}}, "RPBE against r²SCAN+rVV10": {"on_each_member's_sign": {"agree": 6, "disagree": 0}, "on_each_pair's_order": {"agree": 13, "disagree": 1, "too_close_to_tell": 1}, "mean_difference": -1.56, "mean_absolute_difference_as_percent_of_the_mean_size": 31.3, "mean_absolute_difference_in_changes_between_members_as_percent_of_their_mean_size": 38.2}, "rev-vdW-DF2 against r²SCAN+rVV10": {"on_each_member's_sign": {"agree": 6, "disagree": 0}, "on_each_pair's_order": {"agree": 14, "disagree": 0, "too_close_to_tell": 1}, "mean_difference": -0.868, "mean_absolute_difference_as_percent_of_the_mean_size": 17.4, "mean_absolute_difference_in_changes_between_members_as_percent_of_their_mean_size": 15.9}, "HSE06 against r²SCAN+rVV10": {"on_each_member's_sign": {"agree": 6, "disagree": 0}, "on_each_pair's_order": {"agree": 14, "disagree": 0, "too_close_to_tell": 1}, "mean_difference": -0.318, "mean_absolute_difference_as_percent_of_the_mean_size": 6.4, "mean_absolute_difference_in_changes_between_members_as_percent_of_their_mean_size": 18.3}}}, {"quantity": "the energy to take off GeO(g), in eV", "methods_and_checks": ["r²SCAN+rVV10. Each value is one local removal from the lowest structure that a search found, with ligands from within 5 Å. What stays behind was only relaxed, so a value is an upper bound, and can jump by several eV between members with the atom that was within reach and how well its hole heals. All the methods share those structures, so their agreement doesn't make such a jump a trend in etching. None has been checked against a measurement. RPBE, rev-vdW-DF2 and HSE06 are single points on the r²SCAN+rVV10 structures and lattice, and of those only rev-vdW-DF2 has dispersion. The cell keeps the untreated lattice, so a modified layer can be strained. Energies have no zero-point, thermal or spin–orbit terms, and none is a barrier."], "members": [{"member": "0.8 per nm², or 1/8 for each (1×1) cell of the unreconstructed face", "note": "Bonds cut: 2 Ge–Ge, 1 Ge–Si, 1 Ge–H and 2 Si–O. It had none of its 1 ligand, and took 1 from other atoms.", "r²SCAN+rVV10": 4.77, "RPBE": 3.11, "rev-vdW-DF2": 3.85, "HSE06": 4.56}, {"member": "1.6 per nm², or 1/4 for each (1×1) cell of the unreconstructed face", "note": "Bonds cut: 2 Ge–Ge, 1 Ge–Si, 1 Ge–H and 2 Si–O. It had none of its 1 ligand, and took 1 from other atoms.", "r²SCAN+rVV10": 5.27, "RPBE": 3.72, "rev-vdW-DF2": 4.44, "HSE06": 4.96}, {"member": "3.3 per nm², or 1/2 for each (1×1) cell of the unreconstructed face", "note": "Bonds cut: 2 Ge–Si, 1 Ge–Ge, 1 Ge–H and 2 Si–O. It had none of its 1 ligand, and took 1 from other atoms.", "r²SCAN+rVV10": 5.26, "RPBE": 3.49, "rev-vdW-DF2": 4.27, "HSE06": 5.03}, {"member": "6.5 per nm², or 1 for each (1×1) cell of the unreconstructed face", "note": "Bonds cut: 2 Ge–Ge, 1 Ge–Si, 1 Ge–H and 2 Si–O. It had none of its 1 ligand, and took 1 from other atoms.", "r²SCAN+rVV10": 5.39, "RPBE": 4.0, "rev-vdW-DF2": 4.67, "HSE06": 5.14}, {"member": "13.1 per nm², or 2 for each (1×1) cell of the unreconstructed face", "note": "Bonds cut: 2 Ge–Ge, 1 Ge–H and 1 Si–O. It had 1 of its 1 ligand already.", "r²SCAN+rVV10": 3.79, "RPBE": 2.43, "rev-vdW-DF2": 3.02, "HSE06": 3.47}, {"member": "19.6 per nm², or 3 for each (1×1) cell of the unreconstructed face", "note": "Bonds cut: 1 Ge–Si, 1 Ge–Ge, 1 Ge–O, 1 Si–O and 1 O–H. It had 1 of its 1 ligand, but by the net change it left 1 of those behind, and took 1 from other atoms.", "r²SCAN+rVV10": 4.91, "RPBE": 3.6, "rev-vdW-DF2": 4.32, "HSE06": 4.61}], "agreement": {"margin": 0.03, "all methods": {"on_each_member's_sign": {"agree": 6, "disagree": 0}, "on_each_pair's_order": {"agree": 13, "disagree": 2}}, "RPBE against r²SCAN+rVV10": {"on_each_member's_sign": {"agree": 6, "disagree": 0}, "on_each_pair's_order": {"agree": 13, "disagree": 1, "too_close_to_tell": 1}, "mean_difference": -1.51, "mean_absolute_difference_as_percent_of_the_mean_size": 30.8, "mean_absolute_difference_in_changes_between_members_as_percent_of_their_mean_size": 34.1}, "rev-vdW-DF2 against r²SCAN+rVV10": {"on_each_member's_sign": {"agree": 6, "disagree": 0}, "on_each_pair's_order": {"agree": 13, "disagree": 1, "too_close_to_tell": 1}, "mean_difference": -0.803, "mean_absolute_difference_as_percent_of_the_mean_size": 16.4, "mean_absolute_difference_in_changes_between_members_as_percent_of_their_mean_size": 27.0}, "HSE06 against r²SCAN+rVV10": {"on_each_member's_sign": {"agree": 6, "disagree": 0}, "on_each_pair's_order": {"agree": 14, "disagree": 0, "too_close_to_tell": 1}, "mean_difference": -0.27, "mean_absolute_difference_as_percent_of_the_mean_size": 5.5, "mean_absolute_difference_in_changes_between_members_as_percent_of_their_mean_size": 8.5}}}]}